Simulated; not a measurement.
{"formula": "Cu4Au4Zn", "space_group": "I4/mmm", "property": "relaxed structure and formation energy", "method": {"name": "r²SCAN", "program": "dft", "known_error": "On alloys and other crystals with few anions or none in our tests, it missed measured formation enthalpies by 0.05 eV per atom and volumes by 1.5% on average. Its competing phases and elements may have used any of our builds. Put on one zero, their energies agreed within 0.13 meV per atom in nine of ten, but about one magnetic run in fifty ended in another state."}, "notes": ["A learned potential took the relaxation's first steps, and DFT finished it. No distortion of lower symmetry was looked for, except any that an order of spins or orbitals brings, so the crystal may be unstable against one.", "The values with spin–orbit coupling rest on a further run, with no atom moved. All the others leave it out.", "The hull is built from a list of measured and predicted phases of these elements, in the same method. Most of those were relaxed by a learned potential and then loosely by DFT, which in a few left the potential's cell as it was.", "In our tests the cohesive energies of 22 transition metals missed by 0.4 eV per atom on average, and a compound carries its elements' errors in proportion.", "The states at the Fermi level are averaged over about 0.1 eV.", "The formation energy is relative to fcc Cu, fcc Au and hcp Zn.", "Our list of phases has no other structure of this formula, so none was compared."], "structure": {"cell": {"a": 8.25, "c": 3.828}, "sites": [["Cu", "8h", 0.3366, 0.3366, 0], ["Au", "8i", 0.316, 0, 0], ["Zn", "2a", 0, 0, 0]], "relaxed_in": "r²SCAN", "before_relaxation": {"source": "a calculated one from the Alexandria database", "space_group": "I4/mmm", "cell": {"a": 8.315, "c": 3.915}, "sites": [["Cu", "8h", 0.3372, 0.3372, 0], ["Au", "8i", 0.3171, 0, 0], ["Zn", "2a", 0, 0, 0]]}}, "values": {"formation_energy_eV_per_atom": -0.086, "energy_above_hull_meV_per_atom": 9, "cohesive_energy_eV_per_atom": 3.5, "band_gap_eV": 0.0, "states_at_fermi_level_per_eV_per_atom": 0.28, "unenhanced_sommerfeld_coefficient_mJ_per_K2_per_mol_of_atoms": 0.66, "density_g_per_cm3": 14.12, "volume_Å3_per_atom": 14.48, "magnetic_order": "none", "formation_energy_with_spin_orbit_eV_per_atom": -0.095, "band_gap_with_spin_orbit_eV": 0.0, "states_at_fermi_level_with_spin_orbit_per_eV_per_atom": 0.28, "dimensions_of_bonding": 3, "is_polar": false, "nearest_neighbours_Å": {"Au–Zn": 2.61, "Cu–Au": 2.66}, "neighbours": {"Cu": "6 Au (4 at 2.66 and 2 at 2.78 Å), 4 Cu (2 at 2.70 and 2 at 2.78 Å) and 2 Zn at 2.70 Å [cuboctahedron]", "Au": "1 Zn at 2.61 Å, 6 Cu (4 at 2.66 and 2 at 2.78 Å) and 5 Au (4 at 2.88 and 1 at 3.04 Å) [cuboctahedron]", "Zn": "4 Au at 2.61 Å and 8 Cu at 2.70 Å [cuboctahedron]"}, "shortest_distances_of_other_pairs_Å": {"Zn–Zn": 3.83}, "lowest_mixture_of_other_formulas": [{"formula": "CuAu2Zn", "space_group": "Fm-3m", "share_of_atoms": 0.444, "formation_energy_eV_per_atom": -0.153, "structure_is_from": "the Materials Project"}, {"formula": "CuAu", "space_group": "P4/mmm", "share_of_atoms": 0.333, "formation_energy_eV_per_atom": -0.055, "structure_is_from": "the Materials Project"}, {"formula": "Cu3Au", "space_group": "Pm-3m", "share_of_atoms": 0.222, "formation_energy_eV_per_atom": -0.041, "structure_is_from": "the Materials Project"}], "energy_above_that_mixture_meV_per_atom": 9}, "notes_on_the_results": {"notes": ["The relaxed crystal is itself among the listed phases, one from Alexandria.", "No lower state came from starting with parallel spins."]}, "run_times": {"relaxation_and_ground_state": ["The learned potential PET-MAD, first guess at the structure, which DFT may not use (9 atoms): 12 s on 4 vCPUs (Intel Xeon).", "r²SCAN single point, 5 runs (9 atoms): from 9 s (320 k-points, light settings) to 17 s (648 k-points) on 4 vCPUs (AMD EPYC), summing to 63 s.", "r²SCAN relaxation (9 atoms, 320 k-points, 6 steps): 19 s on 4 vCPUs (AMD EPYC).", "r²SCAN relaxation (9 atoms, 648 k-points, 5 steps): 12 s on 16 vCPUs (AMD EPYC).", "r²SCAN single point with band energies (9 atoms, 320 k-points, bands at 159 k-points): 25 s on 4 vCPUs (AMD EPYC).", "r²SCAN single point with density of states (9 atoms, 192 k-points, 1,536-point k-mesh for the density of states): 19 s on 4 vCPUs (AMD EPYC).", "r²SCAN+SOC single point with density of states (9 atoms, 192 k-points, 1,536-point k-mesh for the density of states): 26 s on 16 vCPUs (AMD EPYC).", "Together these used 19 vCPU-minutes."]}}